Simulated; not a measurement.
{"formula": "CaPdAl9", "space_group": "P6_3/mmc", "property": "optical response and colour of a metal", "method": {"name": "r²SCAN", "program": "dft", "known_error": "In our tests on 21 metals, its reflectance near 633 nm missed the measured one by 4 percentage points in the median, but by 19 to 28 in copper, TiN and AuAl₂, and in an earlier test by 38 in VN."}, "notes": ["The spectrum is that of independent particles, without local fields or spin–orbit coupling. The free electrons' damping isn't calculated, but taken as 0.1 eV. The transitions between bands are smeared by 0.1 eV, and their lifetimes, which would smooth peaks and dips, are left out.", "A reflectance is a flat surface's at normal incidence, and the colour is that of its mirror reflection in daylight. They and ε are means over polarisations. The film is free-standing and has that mean ε, and the sunlight is AM1.5G. The sphere is far smaller than the wavelength, and a value for a range is a mean over photon energy.", "The lowest plasmon is taken as the first energy at which ε₁ rises through zero with an ε₂ under 2, or under 5 if that zero is sharp. The strongest peak of energy loss can lie far higher. Over 8 eV ε₁ often grazes zero, so the plasmon can be many eV wide, and another zero could have counted. Its energy hasn't been tested against measurement."], "structure": {"cell": {"a": 7.578, "c": 8.111}, "sites": [["Ca", "2b", 0, 0, 0.25], ["Pd", "2c", "1/3", "2/3", 0.25], ["Al", "6h", 0.5288, 0.0576, 0.25], ["Al", "12k", 0.2064, 0.4128, 0.0102]], "relaxed_in": "r²SCAN", "starting_structure": "a guess, made by putting other elements into another crystal's structure, and relaxing or resizing it with learned potentials"}, "values": {"unscreened_plasma_energy_of_free_electrons_eV": 4.6, "least_unscreened_plasma_energy_over_polarisations_eV": 4.5, "polarisation_of_plasmon_and_onset": "none, as they are those of the mean ε", "lowest_plasmon_eV": 14.94, "interband_onset_eV": null, "reflectance_percent": {"450 nm": 73, "550 nm": 69, "633 nm": 69, "650 nm": 70}, "permittivity_at_633_nm": {"ε1": -15, "ε2": 35}, "interband_ε2": {"0.5 eV": 71, "0.75 eV": 74, "1 eV": 62, "1.25 eV": 60, "1.5 eV": 45, "2 eV": 33, "3 eV": 17, "5 eV": 3.4}, "plasmonic_quality_−ε1/ε2_at_633_nm": 0.43, "colour_CIELAB": {"L*": 86, "a*": 1, "b*": -3, "C*": 3}, "sunlight_absorbed_by_an_opaque_piece_percent": 29, "daylight_through_a_10_nm_film_percent": 12, "width_of_hyperbolic_range_eV": 0.0, "absorption_of_a_small_sphere_in_water_um2_per_um3": {"400 to 700 nm": 7.9, "700 to 1350 nm": 2.8}, "mean_interband_ε2_from_800_to_2500_nm": 63}, "ground_state": {"method": "r²SCAN", "program": "dft", "energy_above_hull_meV_per_atom": 40, "magnetic_order": "none"}, "notes_on_the_results": {"notes": ["The free electrons' plasma energy is 4.60 eV (4.6 across c and 4.5 along c). With the transitions between bands, the lowest plasmon lies at 14.94 eV, where the mean ε₁ rises through zero and ε₂, with the free electrons' part, is 0.28.", "The mean ε₂ of the transitions between bands is already over 1 at 0.3 eV, the lowest energy that is looked at, so no onset is given. A clear window, in which it stays under 1 just above the plasmon, is looked for only where the plasmon lies under 5 eV.", "At 633 nm, by axis, ε is −21 + 38i across c and −2.0 + 28i along c. Depending on the polarisation, it reflects 74% across c and 60% along c, a contrast of 14 points.", "The absorption of a small sphere of it in water has no strong, clear peak between 0.5 and 5 eV, but rises to 83 μm² per μm³ by 5 eV. The sphere's plasmon needs ε₁ near −3.5 and a small ε₂.", "From 2.04 eV to 2.52 eV, ε₁ is negative for one polarisation and positive for another, and that is the widest of several such stretches. But to count as hyperbolic it has to be larger in size than ε₂ in both, and no such range is 0.05 eV wide. Within that stretch it comes nearest at 2.40 eV, where ε is −20 + 26i across c and 4.1 + 32i along c."]}, "run_times": {"this_property": ["r²SCAN single point with independent-particle optics (22 atoms, 6×6×6 k-mesh, 196 bands, k·p interpolation between the k-points): 2.5 min on 4 vCPUs (Intel Xeon)."]}}